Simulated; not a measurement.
{"formula": "RbNaTcCl6", "space_group": "P-31c", "property": "relaxed structure and formation energy", "method": {"name": "r²SCAN+rVV10", "program": "dft"}, "notes": ["A learned potential took the relaxation's first steps, and DFT finished it. No distortion of lower symmetry was looked for, except any that an order of spins or orbitals brings, so the crystal may be unstable against one.", "The hull is built from a list of measured and predicted phases of these elements, in the same method. Most of those were relaxed by a learned potential and then loosely by DFT, which in a few left the potential's cell as it was.", "In our tests the cohesive energies of 22 transition metals missed by 0.4 eV per atom on average, and a compound carries its elements' errors in proportion.", "The density takes Tc's mass number as 98.", "The formation energy is relative to bcc Rb, bcc Na, hcp Tc and Cl₂ molecules.", "Our list of phases has no other structure of this formula, so none was compared.", "Technetium has no stable isotope, so this crystal is radioactive.", "Its gap is called direct or indirect in the zone of the magnetic cell, which is twice as large as the crystal's primitive cell and folds its bands.", "Without a U, the gap in r²SCAN+rVV10 of a compound with moments on an open d shell can be several times too narrow.", "r²SCAN+rVV10 can choose the wrong magnetic order, or give one to a crystal that really has none."], "structure": {"cell": {"a": 6.774, "c": 13.61}, "sites": [["Rb", "2b", 0, 0, 0], ["Na", "2c", "1/3", "2/3", 0.25], ["Tc", "2d", "2/3", "1/3", 0.25], ["Cl", "12i", 0.0433, 0.3897, 0.6488]], "relaxed_in": "r²SCAN+rVV10", "before_relaxation": {"source": "a calculated one from the Alexandria database", "space_group": "P-31c", "cell": {"a": 6.966, "c": 13.922}, "sites": [["Rb", "2b", 0, 0, 0], ["Na", "2c", "1/3", "2/3", 0.25], ["Tc", "2d", "2/3", "1/3", 0.25], ["Cl", "12i", 0.0489, 0.3951, 0.6506]]}}, "values": {"formation_energy_eV_per_atom": -1.599, "energy_above_hull_meV_per_atom": 65, "cohesive_energy_eV_per_atom": 3.43, "band_gap_eV": 2.18, "gap_is_direct": false, "least_direct_gap_eV": 2.2, "density_g_per_cm3": 2.57, "volume_Å3_per_atom": 30.04, "magnetic_order": "antiferromagnetic", "kind_of_order_is_decided_in_this_method": true, "net_moment_μB_per_formula_unit": 0.0, "dimensions_of_bonding": 3, "is_polar": false, "nearest_neighbours_Å": {"Tc–Cl": 2.36, "Na–Cl": 2.75, "Rb–Cl": 3.22}, "neighbours": {"Rb": "6 Cl at 3.22 Å [RbCl₆ octahedron, angles 85 to 95°]", "Na": "6 Cl at 2.75 Å [NaCl₆ octahedron, angles 73 to 97°]", "Tc": "6 Cl at 2.36 Å [TcCl₆ octahedron]", "Cl": "1 Tc at 2.36 Å, 1 Na at 2.75 Å and 1 Rb at 3.22 Å"}, "shortest_distances_of_other_pairs_Å": {"Na–Tc": 3.91}, "lowest_mixture_of_other_formulas": [{"formula": "Na2TcCl6", "space_group": "P2_1/c", "share_of_atoms": 0.5, "formation_energy_eV_per_atom": -1.577, "structure_is_from": "Alexandria"}, {"formula": "Rb2TcCl6", "space_group": "Fm-3m", "share_of_atoms": 0.5, "formation_energy_eV_per_atom": -1.752, "structure_is_from": "the Materials Project"}], "energy_above_that_mixture_meV_per_atom": 65}, "notes_on_the_results": {"notes": ["Through its 6 Cl, Na shares edges with 3 Tc. Through its 6 Cl, Tc shares edges with 3 Na. That count leaves out Rb."], "on_the_method": {"known_error": "On compounds with a large volume per atom in our tests, it missed measured formation enthalpies by 0.06 eV per atom and volumes by 1.7% on average. Its competing phases and elements may have used any of our builds. Put on one zero, their energies agreed within 0.13 meV per atom in nine of ten, but about one magnetic run in fifty ended in another state."}}, "run_times": {"relaxation_and_ground_state": ["The learned potential PET-MAD, first guess at the structure, which DFT may not use (18 atoms): 19 s on 4 vCPUs (AMD EPYC).", "r²SCAN+rVV10 single point, 6 runs (18 atoms): from 10 s (12 k-points, light settings) to 38 s (32 k-points, spin-polarised) on 4 vCPUs (Intel Xeon), summing to 2.1 min.", "r²SCAN+rVV10 single point, 7 runs (spin-polarised): from 7 s (36 atoms, 6 k-points, light settings) to 43 s (36 atoms, 54 k-points) on 16 vCPUs, summing to 2.1 min.", "r²SCAN+rVV10 relaxation (18 atoms, 32 k-points, spin-polarised, 6 steps): 32 s on 16 vCPUs (Intel Xeon).", "r²SCAN+rVV10 single point with band energies, 2 runs (36 atoms, 54 k-points, spin-polarised): 99 s (bands at 51 k-points) and 2.5 min (bands at 63 k-points) on 16 vCPUs (Intel Xeon).", "Together these used 2.0 vCPU-hours."]}}